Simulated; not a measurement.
{"formula": "V2CrGa", "space_group": "Ama2", "property": "Bader charges", "method": {"name": "r²SCAN, with Bader's analysis of the density", "program": "our DFT code", "known_error": "In our tests on over 100 crystals, our DFT code's and VASP's mean charges of an element differed by 0.01 e in the median, and by about 0.3 e at most, in perchlorates, where our DFT code's match a calculation with all the electrons."}, "notes": ["Sites are numbered by element in the order of the structure's list, and are given only where an element's atoms differ by 0.05 e or more.", "A Bader charge is not an oxidation state: in a salt it's usually smaller, and in an alloy it also counts how the atoms share the space.", "Our own script averages the atoms' charges, and gives any maximum of the density on a bond between two like atoms of a non-metal or metalloid to those atoms.", "Electrons between the atoms, as in an electride, count as an atom's unless the density has a maximum there.", "The remaining notes are on the crystal's structure and ground state.", "r²SCAN puts the magnetic metals Cr, Fe and Co too low in energy beside many of their compounds, so one that has been made can seem unstable, most of all where that element is among its competing phases.", "r²SCAN can give a metal moments that are too large, or that the real one lacks, and can choose the wrong order.", "r²SCAN's large moments on V made several metals' volumes over 5% too large in our tests."], "caution": "The crystal's structure or ground state is in some doubt; see the notes after the results.", "structure": {"cell": {"a": 4.791, "b": 6.826, "c": 6.808}, "sites": [["V", "4a", 0, 0, 0], ["V", "4b", 0.25, 0.1267, 0.3771], ["Cr", "4b", 0.25, 0.3684, 0.1206], ["Ga", "4b", 0.25, 0.2477, 0.7482]], "relaxed_in": "r²SCAN", "starting_structure": "a calculated one from the Open Quantum Materials Database"}, "values": {"mean_charges_e": {"V": 0.5, "Cr": 0.06, "Ga": -1.06}, "charges_of_unlike_sites_e": {"V1": 0.47, "V2": 0.53}, "mean_basin_volumes_Å3": {"V": 12.3, "Cr": 13.6, "Ga": 17.5}}, "ground_state": {"method": "r²SCAN", "program": "our DFT code", "energy_above_hull_meV_per_atom": 43, "magnetic_order": "ferrimagnetic"}, "notes_on_the_results": {"notes": ["The remaining notes are on the crystal's structure and ground state.", "In its magnetic order, a distortion shifts atoms by up to 0.04 Å, which is averaged out in the structure that is given."]}, "run_times": {"this_property": ["Our DFT code, r²SCAN single point with Bader charges (8 atoms, 768 k-points, spin-polarised): 95 s on 16 vCPUs (AMD EPYC)."]}}